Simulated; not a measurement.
{"formula": "Y2MgIrO6", "space_group": "R3", "property": "relaxed structure and formation energy", "method": {"name": "r²SCAN", "program": "Our DFT code, and our DFT code for spin–orbit coupling, in r²SCAN's locally collinear form", "known_error": "On oxides and halides in our tests, it missed measured formation enthalpies by 0.07 eV per atom and volumes by 1% on average. Its competing phases and elements may have used any of our builds. Put on one zero, their energies agreed within 0.13 meV per atom in nine of ten, but about one magnetic run in fifty ended in another state."}, "notes": ["A learned potential took the relaxation's first steps, and DFT finished it. No distortion of lower symmetry was looked for, except any that an order of spins or orbitals brings, so the crystal may be unstable against one.", "The values with spin–orbit coupling rest on a further run, with no atom moved and the spins started along c. All the others leave it out. In our tests on six compounds, our DFT code and VASP differed by 0.01 eV per atom on average in the coupling's effect on the formation energy.", "The hull is built from a list of measured and predicted phases of these elements, in the same method. Most of those were relaxed by a learned potential and then loosely by DFT, which in a few left the potential's cell as it was.", "In our tests the cohesive energies of 22 transition metals missed by 0.4 eV per atom on average, and a compound carries its elements' errors in proportion.", "A label such as Y1 counts that element's sites, in the structure's order.", "Its gap is called direct or indirect in the zone of the magnetic cell, which is twice as large as the crystal's primitive cell and folds its bands.", "Its two gaps alone don't show whether spin–orbit coupling has inverted the bands.", "The magnetic orders were compared without spin–orbit coupling, which is strong on Ir, and can change which is lowest.", "r²SCAN can choose the wrong magnetic order, or give one to a crystal that really has none."], "caution": "Some of these results are doubtful; see the notes after them.", "values": {"formation_energy_eV_per_atom": -2.734, "energy_above_hull_meV_per_atom": 95, "cohesive_energy_eV_per_atom": 6.15, "band_gap_eV": 0.25, "gap_is_direct": true, "least_direct_gap_eV": 0.25, "density_g_per_cm3": 6.84, "volume_Å3_per_atom": 11.9, "magnetic_order": "antiferromagnetic", "kind_of_order_is_decided_in_this_method": true, "net_moment_μB_per_formula_unit": 0.0, "formation_energy_with_spin_orbit_eV_per_atom": -2.755, "band_gap_with_spin_orbit_eV": 0.43, "dimensions_of_bonding": 3, "is_polar": true, "nearest_neighbours_Å": {"Ir–O": 2.02, "Mg–O": 2.02, "Y–O": 2.23}, "neighbours": {"Y1": "6 O (3 at 2.23 and 3 at 2.39 Å)", "Y2": "6 O (3 at 2.23 and 3 at 2.41 Å)", "Mg": "6 O (3 at 2.02 and 3 at 2.11 Å) [MgO₆ octahedron, angles 84 to 99°]", "Ir": "6 O at 2.02 Å [IrO₆ octahedron, angles 87 to 96°]", "O1": "1 Ir at 2.02 Å, 1 Mg at 2.11 Å and 2 Y at 2.23 and 2.39 Å", "O2": "1 Ir at 2.02 Å, 1 Mg at 2.02 Å and 2 Y at 2.23 and 2.41 Å"}, "shortest_distances_of_other_pairs_Å": {"Y–Ir": 3.02, "Y–Mg": 3.07, "Mg–Ir": 3.85, "Y–Y": 3.88}, "lowest_mixture_of_other_formulas": [{"formula": "Y2Ir2O7", "space_group": "Fd-3m", "share_of_atoms": 0.55, "formation_energy_eV_per_atom": -2.303, "structure_is_from": "the Materials Project"}, {"formula": "Y2O3", "space_group": "Ia-3", "share_of_atoms": 0.25, "formation_energy_eV_per_atom": -3.871, "structure_is_from": "the Materials Project"}, {"formula": "MgO", "space_group": "Fm-3m", "share_of_atoms": 0.2, "formation_energy_eV_per_atom": -2.973, "structure_is_from": "the Materials Project"}], "energy_above_that_mixture_meV_per_atom": 95}, "structure": {"cell": {"a": 5.491, "c": 13.673}, "sites": [["Y", "3a", 0, 0, 0], ["Y", "3a", 0, 0, 0.4973], ["Mg", "3a", 0, 0, 0.2246], ["Ir", "3a", 0, 0, 0.718], ["O", "9b", 0.0675, 0.345, 0.7938], ["O", "9b", 0.0702, 0.7181, 0.2953]], "relaxed_in": "r²SCAN", "before_relaxation": {"source": "a calculated one from the Alexandria database", "space_group": "R3", "cell": {"a": 5.53, "c": 13.988}, "sites": [["Y", "3a", 0, 0, 0], ["Y", "3a", 0, 0, 0.4965], ["Mg", "3a", 0, 0, 0.2216], ["Ir", "3a", 0, 0, 0.7136], ["O", "9b", 0.0655, 0.3444, 0.7898], ["O", "9b", 0.0684, 0.7155, 0.2913]]}}, "notes_on_the_results": {"notes": ["Through its 6 O, Y1 shares a face with 1 Mg, edges with 3 Ir, and corners with 6 Y (Y–O–Y 115 to 116°) and 3 Mg. Through its 6 O, Y2 shares a face with 1 Ir, edges with 3 Mg, and corners with 6 Y (Y–O–Y 115 to 116°) and 3 Ir. Through its 6 O, Mg shares a face with 1 Y, edges with 3 Y, and corners with 3 Y and 6 Ir. Through its 6 O, Ir shares a face with 1 Y, edges with 3 Y, and corners with 3 Y and 6 Mg.", "The formation energy is relative to hcp Y (ferromagnetic in r²SCAN, unlike the real metal; the moments lower that metal by about 40 meV per Y atom), hcp Mg, fcc Ir and O₂ molecules.", "Another structure of this formula, one built by analogy with a form of Pr₂MgIrO₆, in space group P2_1/c, lies 63 meV per atom below the crystal. That structure has a formation energy of −2.797 eV per atom and 11.4 Å³ per atom, and is listed with 20 atoms in its primitive cell. On its own mesh of k-points, that structure's gap is 0.2 eV in r²SCAN (a full calculation may find another magnetic order, and a gap that differs by about 1 eV).", "In its magnetic order, a distortion strains the crystal by up to 1.3% and shifts atoms by up to 0.04 Å, which is averaged out in the structure that is given. Before that averaging, Ir has 6 O (4 at 2.00, 1 at 2.05 and 1 at 2.08 Å).", "Without a U, the gap in r²SCAN of a compound with moments on an open d shell can be several times too narrow.", "Spin–orbit coupling takes its largest spin moment from 0.47 to 0.11 μB.", "The two runs' gaps are 0.43 eV with the coupling and 0.27 eV without it. The gap with the coupling is given as it stands, so its difference from the ground state's own gap includes the change of PAW data. The spins' common axis was held where it started, and another may be lower in energy.", "With spin–orbit coupling, Ir's spin density can point many ways within each atom, and r²SCAN has no unique form for that. The run with it takes the locally collinear form, which follows the spin's direction at each point. The gap and Ir's spin can depend strongly on that choice, and on the code. The projected form, which is our DFT code's default and takes only the spin along one axis, tends to give narrower gaps, and the multicollinear form wider ones. None is known to be the most accurate. We haven't tested this form's energies or densities of states against another code."]}, "run_times": {"relaxation_and_ground_state": ["The learned potential PET-MAD, first guess at the structure, which DFT may not use (10 atoms): 13 s on 4 vCPUs (AMD EPYC).", "Our DFT code, r²SCAN single point, 4 runs (10 atoms): from 14 s (98 k-points, spin-polarised) to 32 s (6×6×6 k-mesh, spin-polarised, light settings) on 4 vCPUs (Intel Xeon), summing to 90 s.", "Our DFT code, r²SCAN single point, 12 runs (spin-polarised): from 14 s (10 atoms, 162 k-points, light settings) to 4.1 min (40 atoms, 128 k-points, light settings) on 16 vCPUs (Intel Xeon), summing to 10 min.", "Our DFT code, r²SCAN relaxation, 6 runs (spin-polarised): from 34 s (10 atoms, 7×7×7 k-mesh, 6 steps) to 3.7 min (20 atoms, 168 k-points, 10 steps) on 16 vCPUs (Intel Xeon), summing to 9.9 min.", "Our DFT code, r²SCAN single point with band energies, 2 runs (20 atoms, 200 k-points, spin-polarised): 32 s (bands at 29 k-points) and 1.9 min (bands at 285 k-points) on 16 vCPUs.", "Our DFT code, r²SCAN single point with band energies (20 atoms, 60 k-points, bands at 13 k-points, spin-polarised): 63 s on 4 vCPUs (Intel Xeon).", "Our DFT code, r²SCAN+SOC single point with band energies (20 atoms, 60 k-points, bands at 13 k-points, with a search for the band edges over many further k-points): 5.5 min on 4 vCPUs (Intel Xeon).", "Together these used 6.5 vCPU-hours."]}}